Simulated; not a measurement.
{"material": "amorphous In₅₉Zn₄₁ oxide", "nominal_atomic_percent": {"In": 25.71, "O": 56.43, "Zn": 17.86}, "how_its_cells_were_made": "The learned potential PET-MAD-S 1.6 cooled 6 melts of about 101 atoms (starting temperature 2900 to 3500 K) at 64 to 200 K/ps, with its pressure corrected to DFT's, to 45% of their starting temperature, and then to 300 K in a few ps. VASP, in r²SCAN+rVV10 without spin, then relaxed each glass's atoms and volume at 0 K. Springs kept the hot anions from pairing. So fast a quench leaves more disorder than a real glass has, and the composition may really crystallise or unmix.", "cell": "Number 2 of 6. One cell's values scatter about the glass's.", "atoms_in_the_cell": {"In": 26, "O": 57, "Zn": 18}, "structure": {"method": "A learned potential's quench, last relaxed in r²SCAN+rVV10 by our DFT code.", "cubic_cell_side_angstrom": 10.993, "positions_angstrom": {"In": [[6.15, 9.17, 9.46], [5.83, 4.12, 5.79], [9.34, 7.96, 3.0], [10.49, 2.14, 6.18], [0.61, 8.68, 5.3], [7.39, 4.22, 8.85], [8.74, 10.15, 5.91], [3.59, 6.92, 5.76], [8.95, 7.86, 7.74], [0.42, 10.15, 8.62], [9.69, 5.77, 5.4], [0.33, 7.52, 10.73], [9.32, 1.64, 9.08], [6.62, 10.47, 3.01], [7.15, 1.95, 0.9], [2.15, 4.12, 5.45], [1.28, 9.54, 1.87], [1.86, 1.83, 9.1], [2.02, 1.04, 3.52], [5.97, 7.7, 1.59], [8.36, 6.69, 10.6], [3.39, 4.54, 8.86], [9.79, 4.33, 0.95], [10.82, 4.87, 8.33], [5.45, 1.58, 9.07], [3.45, 1.2, 6.47]], "O": [[10.46, 6.52, 7.2], [4.01, 3.13, 5.41], [4.95, 9.35, 2.38], [5.34, 5.14, 9.2], [2.96, 5.37, 7.02], [0.4, 0.53, 2.28], [8.02, 4.91, 4.51], [1.76, 7.44, 1.38], [10.31, 10.98, 10.23], [2.42, 10.92, 8.06], [0.15, 1.32, 8.03], [7.34, 8.52, 0.11], [9.24, 3.58, 8.06], [6.38, 3.04, 7.5], [1.44, 3.88, 8.94], [5.76, 5.69, 1.85], [8.89, 6.27, 1.73], [2.05, 2.04, 0.11], [2.61, 5.8, 4.25], [4.82, 8.35, 8.02], [2.83, 10.83, 1.45], [10.89, 7.0, 4.1], [8.23, 0.06, 1.69], [7.42, 1.73, 9.83], [7.66, 4.7, 10.83], [6.52, 2.51, 4.68], [0.61, 4.55, 1.98], [10.0, 2.6, 10.87], [10.38, 5.72, 10.3], [5.21, 2.69, 0.0], [4.62, 8.05, 10.93], [5.32, 0.46, 7.21], [3.84, 0.46, 4.52], [3.27, 4.97, 0.04], [5.67, 1.18, 2.22], [0.06, 4.18, 5.92], [7.62, 6.42, 8.56], [7.29, 8.27, 3.16], [10.39, 8.78, 1.32], [9.91, 9.7, 4.17], [8.48, 7.68, 5.63], [1.62, 8.7, 9.61], [7.41, 9.36, 7.74], [3.68, 2.46, 8.3], [10.44, 9.41, 6.95], [8.18, 3.35, 2.09], [9.61, 8.31, 9.72], [2.26, 8.35, 6.47], [5.2, 10.81, 10.23], [4.92, 8.47, 5.13], [6.91, 10.6, 5.06], [1.56, 1.89, 5.46], [8.73, 1.01, 6.95], [3.11, 2.62, 2.61], [9.63, 1.72, 4.36], [1.86, 9.61, 3.87], [5.67, 6.13, 6.05]], "Zn": [[5.69, 9.65, 6.54], [3.82, 9.57, 3.98], [8.28, 2.96, 4.0], [1.28, 6.1, 2.89], [0.24, 1.35, 0.56], [9.04, 9.81, 0.21], [2.99, 8.98, 8.19], [6.88, 1.38, 6.3], [6.68, 7.52, 4.96], [7.44, 5.16, 2.59], [4.17, 9.88, 0.59], [3.27, 6.82, 0.36], [9.64, 0.35, 3.04], [3.88, 1.6, 1.04], [5.38, 4.65, 0.23], [5.72, 6.61, 8.0], [2.17, 3.75, 1.17], [4.78, 2.13, 3.74]]}}, "density": {"method": "The volume that VASP's r²SCAN+rVV10 gave after the learned potential's quench.", "known_error": "It was 4% from the measured density (root mean square) in 45 oxide glasses and dense films.", "g_per_cm3": 6.34}, "thermal_conductivity": {"method": "Calculated by the harmonic theory of Allen and Feldman, in r²SCAN+rVV10 without spin, by our plane-wave PAW DFT code. That relaxed the cell's atoms again at its volume, to 0.003 eV/Å, and found its force constants by perturbation theory, at 500 eV and Γ. They were interpolated to 4×4×4 wavevectors, with the long-ranged forces of the Born charges. A mode's diffusivity sums its couplings to the others by the heat flux, and we gave that sum's delta function a Gaussian's standard deviation of 0.92 meV, which is four spacings of the lower half of the modes. The modes have Bose–Einstein statistics, and the structure is frozen at every temperature. Anharmonicity, the long free paths of sound waves, any electrons' heat and a film's interfaces are left out.", "known_error": "It usually reads low, and it failed its check on films. For about 55 bulk oxide glasses at room temperature, it gave a median 0.8 of the measured value, and 0.65 to 1.1 for eight in ten. About a quarter of those were measured as diffusivities, which we multiplied by our own heat capacities. For 19 oxide and nitride films the median was 0.8 too, but that range was 0.5 to 1.6, and it predicted the changes between one laboratory's films no better than assuming none. In–Zn and In–Ga–Zn oxides read 0.45 to 0.75, and no oxide of Hf or Zr could be checked. Other temperatures are nearly unchecked, and the cold values can be much lower still, as Si₃N₄'s was at 100 K.", "at_300_k_w_per_m_k": 0.778, "along_x_y_and_z_at_300_k_w_per_m_k": [0.805, 0.773, 0.755], "by_temperature_w_per_m_k": {"100 K": 0.462, "150 K": 0.592, "200 K": 0.679, "250 K": 0.738, "300 K": 0.778, "400 K": 0.825, "500 K": 0.85, "600 K": 0.864}}, "dielectric_response": {"method": "Perturbation theory in r²SCAN+rVV10 by our DFT code, on a shifted 2×2×2 mesh, with the ions' part from the harmonic modes at Γ. One soft mode can dominate that part in a cell.", "known_error": "These weren't themselves checked against measurements. In 356 oxide cells both constants were a median 2% above those of a method in VASP, whose static constant erred by about 25% against measured oxides. That one was 1.6 to 1.8 times too high for five of nine films with much La or Zr, and only 0.4 to 0.6 of the four highest measured constants, those of Nb₂O₅, SrTa₂O₆, LaLuO₃ and a bismuth borate.", "electronic_dielectric_constant": 4.53, "static_dielectric_constant": 19.7, "mean_born_charges_e": {"In": 3.16, "O": -2.12, "Zn": 2.15}}, "notes_on_the_results": {"remarks": ["1 of the 6 melts showed Bragg peaks at first, and ended amorphous only when cooled again, faster."]}, "run_times": ["r²SCAN+rVV10 relaxation, perturbation theory with a field and Allen–Feldman sums in our DFT code (101 atoms): 673 s on 16 vCPUs (AMD EPYC)."]}